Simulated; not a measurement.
{"formula": "Cu2TiSe3", "space_group": "C2/m", "property": "Bader charges", "method": {"name": "r²SCAN, with Bader's analysis of the density", "program": "our DFT code", "known_error": "In our tests on over 100 crystals, our DFT code's and VASP's mean charges of an element differed by 0.01 e in the median, and by about 0.3 e at most, in perchlorates, where our DFT code's match a calculation with all the electrons."}, "notes": ["Sites are numbered by element in the order of the structure's list, and are given only where an element's atoms differ by 0.05 e or more.", "A Bader charge is not an oxidation state: in a salt it's usually smaller, and in an alloy it also counts how the atoms share the space.", "Our own script averages the atoms' charges, and gives any maximum of the density on a bond between two like atoms of a non-metal or metalloid to those atoms.", "The remaining notes are on the crystal's structure and ground state.", "r²SCAN puts Cu's and Ag's filled d levels too high, so such a compound's gap is typically 0.6 to 1.1 eV too narrow, and can close."], "values": {"mean_charges_e": {"Cu": 0.35, "Ti": 1.66, "Se": -0.78}, "charges_of_unlike_sites_e": {"Se1": -0.81, "Se2": -0.87, "Se3": -0.67}, "mean_basin_volumes_Å3": {"Cu": 13.5, "Ti": 10.0, "Se": 26.8}}, "structure": {"cell": {"a": 18.724, "b": 3.758, "c": 6.691, "beta": 95.09}, "sites": [["Cu", "4i", 0.0418, 0, 0.1635], ["Cu", "4i", 0.2898, 0, 0.5626], ["Ti", "4i", 0.3532, 0, 0.9427], ["Se", "4i", 0.0901, 0, 0.8431], ["Se", "4i", 0.2448, 0, 0.2107], ["Se", "4i", 0.4172, 0, 0.6409]], "relaxed_in": "r²SCAN", "starting_structure": "a calculated one, made by putting other elements into a structure from the Materials Project or the Crystallography Open Database and relaxing it with the learned potential PET-OMat"}, "ground_state": {"method": "r²SCAN", "program": "our DFT code", "energy_above_hull_meV_per_atom": 0, "magnetic_order": "none"}, "run_times": {"this_property": ["Our DFT code, r²SCAN single point with Bader charges (12 atoms, 160 k-points): 44 s on 4 vCPUs (AMD EPYC)."]}}